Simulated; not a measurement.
{"formula": "Cs2AmCl8", "space_group": "C2/m", "property": "magnetic ground state among collinear orders", "method": {"name": "r²SCAN+rVV10", "program": "dft", "known_error": "On compounds of Ce, Yb and the actinides in our tests, it told rightly whether a magnet has a net moment or is an antiferromagnet in 29 of 41, and gave moments to 30 of 43 that have no magnetic order."}, "notes": ["The moments are spins alone, and a site's is that within a sphere whose radius is about 0.4 of its atom's shortest bond.", "A label such as Cl3 counts that element's sites, in the structure's order.", "The values with spin–orbit coupling rest on a further run, with no atom moved and the spins started along c. All the others leave it out.", "Nearly all the compounds of Am from which the hull is built are copies of like elements' compounds, so a missing competing phase is likelier than usual.", "A partly filled 5f shell has several states in r²SCAN, and a calculation can end in one that is up to 0.1 eV per atom above the lowest, with another gap and another ranking of the magnetic orders. In our tests against measurement, r²SCAN bound trivalent americium too weakly, by about 0.8 eV for each Am atom, and tetravalent by 0.4. So it can make americium divalent where it really isn't.", "The moments on americium are the spins alone, without the orbital moment, which opposes the spin and is usually as large or larger. The real moments on americium, and their order, may be quite different, or they may vanish.", "r²SCAN puts the filled 5f levels of americium too high and the empty ones too low, so the real gap may be much wider than r²SCAN's, as it was by 1.5 to 2 eV in our tests of three dioxides."], "caution": "Some of these results are doubtful; see the notes after them.", "values": {"magnetic_order": "antiferromagnetic", "kind_of_order_is_decided_in_this_method": false, "net_moment_μB_per_formula_unit": 0.0, "site_moments_μB": {"Am": [5.09, -5.09], "Cl3": [0.08, -0.08]}, "with_spin_orbit": {"sizes_of_spin_moments_μB": {"Am": 4.86}}, "without_it_on_the_same_k_points": {"sizes_of_spin_moments_μB": {"Am": 5.09}}, "list_of_orders": [{"order": "the ground state's order (spins opposed in all of the Am–Am pairs at 7.12 Å, half at 7.39 Å and all at 8.82 Å)", "energy_meV_per_magnetic_atom": -1.0}, {"order": "spins opposed in all of the Am–Am pairs at 7.12 Å, half at 7.39 Å and none at 8.82 Å", "energy_meV_per_magnetic_atom": -0.7}, {"order": "parallel spins", "energy_meV_per_magnetic_atom": 0}, {"order": "spins opposed in none of the Am–Am pairs at 7.12 Å, none at 7.39 Å and all at 8.82 Å", "energy_meV_per_magnetic_atom": 0.3}]}, "structure": {"cell": {"a": 12.962, "b": 7.12, "c": 8.825, "beta": 114.09}, "sites": [["Cs", "4i", 0.2677, 0, 0.7367], ["Am", "2a", 0, 0, 0], ["Cl", "4i", 0.1707, 0, 0.3018], ["Cl", "4i", 0.4137, 0, 0.4537], ["Cl", "8j", 0.091, 0.2535, 0.8898]], "relaxed_in": "r²SCAN+rVV10", "starting_structure": "a guess, made by putting other elements into another crystal's structure, with its cell estimated from like compounds, by learned potentials and a fit to DFT's volumes"}, "ground_state": {"method": "r²SCAN+rVV10", "program": "dft", "energy_above_hull_meV_per_atom": 36}, "notes_on_the_results": {"notes": ["By their coarse meshes of k-points, the list's energies can be several meV off.", "The magnetic order is undecided, since the lowest states are too close to rank with confidence. One of them has a net moment of 5.0 μB per formula unit, and the values are for another. Spins are opposed in all of the Am–Am pairs at 7.12 Å and in half at 7.39 Å. The spins form alternating (1 1 −1) layers, 5.4 Å apart. With its spins parallel, the net moment is 5.00 μB per formula unit, which counts the spin outside the spheres too. The spins lie 7.1 Å or more apart and hardly couple, so they would be paramagnetic at all but the lowest temperatures.", "This is the lowest state found from ten collinear starts. The list's distances and energies, per Am, are from rougher runs with fewer k-points, on the structure relaxed from parallel spins. With the full k-points, and relaxed only where that promised a gain, this state lies 1.0 meV per Am below parallel spins. Relaxing this order promised next to no gain, so its structure is the one to which the parallel start relaxed. The gap depends on the order: in r²SCAN+rVV10 and on the same k-points, another state, with a net moment of 5.0 μB per formula unit, has a gap that is 0.08 eV narrower. In the rougher runs, an opposed order at −0.7 meV per Am has a gap in r²SCAN+rVV10 that is 0.15 eV wider than parallel spins'. The list leaves out further states, from +0.4 up."]}}